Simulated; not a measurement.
{"formula": "Ca3Ni6Pd2Pt", "space_group": "R-3m", "property": "magnetocrystalline anisotropy and orbital moments", "method": {"name": "r²SCAN with spin–orbit coupling, in the projected form, by second variation, summed by tetrahedra, without the spins' canting", "program": "dft", "known_error": "On 20 ferromagnetic metals in our tests, given their measured structures and orders, it had the measured easy direction for 16 and the anisotropy constant within a factor of two for 10, but another order can reverse its sign. r²SCAN has no unique form for spins that can tilt. On 60 random magnets with small cells, in the DFT code but with smearing, older PAW data and coarser k-meshes, the spin–orbit part in its multicollinear form, which we trust less, differed from the projected form's by a median of 21%, and had the other sign for 6."}, "notes": ["With so heavy an element, second variation can be a third off a self-consistent result.", "The anisotropy is for 0 K, and includes the dipolar energy. We haven't tested the orbital moments against measurements.", "An element's sites are numbered as they come in the structure.", "The remaining notes are on the crystal's structure and ground state.", "r²SCAN can give a metal moments that are too large, or that the real one lacks, and can choose the wrong order."], "caution": "The crystal's structure or ground state is in some doubt; see the notes after the results.", "structure": {"cell": {"a": 5.029, "c": 25.504}, "sites": [["Ca", "3a", 0, 0, 0], ["Ca", "6c", 0, 0, 0.1395], ["Ni", "18h", 0.1656, 0.8344, 0.2504], ["Pd", "6c", 0, 0, 0.3325], ["Pt", "3b", 0, 0, 0.5]], "relaxed_in": "r²SCAN", "starting_structure": "a calculated one from the Open Quantum Materials Database"}, "values": {"anisotropy_constant_MJ_per_m3": 0.18, "anisotropy_energy_meV_per_magnetic_atom": 0.034, "easy_axis": "c", "direction_is_clear_of_the_k_point_error": true, "spin_magnetisation_T": 0.18, "orbital_moments_μB": {"spins along c": {"Ni": 0.041, "Pd": 0.008, "Pt": 0.019}, "spins along a": {"Ni": 0.043, "Pd": 0.012, "Pt": 0.027}}}, "ground_state": {"method": "r²SCAN", "program": "dft", "energy_above_hull_meV_per_atom": 55, "magnetic_order": "ferromagnetic", "kind_of_order_is_decided_in_this_method": false}, "notes_on_the_results": {"notes": ["Spin–orbit coupling is added to the collinear state by second variation. In r²SCAN the spin moments within atomic spheres are Ca2 −0.05, Ni 0.55, Pd 0.11, Pt 0.08 μB.", "The easy axis is c. Spins at right angles to it, along a, cost 0.0344 meV per magnetic atom more, so K = 0.178 MJ/m³, to within about 0.032 from the k-points and how they are summed.", "In meV per magnetic atom, the energy along a less that along c is made of +0.0352 from spin–orbit coupling in second variation with smearing, +0.0009 from removing the smearing and −0.0017 from the dipolar fields between the atoms (without a sample's shape). Half the change in each element's spin–orbit energy is Ca −0.0009, Ni −0.0459, Pd +0.0239, Pt +0.0593. That splits what two elements cause together equally between them, and would add up to the first part if second order were exact.", "Orbital moments are means over a site's atoms, projected on orthogonalised (Löwdin) atomic orbitals, in second variation, and positive where parallel to the atom's spin.", "The anisotropy field 2|K|/M would be 2.43 T and the hardness 2.57, but no field, magnetic hardness or energy product is given as a value where μ₀M is under 0.2 T.", "The dipolar part is summed over the spin density of the run without spin–orbit coupling. It leaves out each atom's field on itself, taking an atom to be all the points that lie nearest to it.", "In its projected form, r²SCAN sees the spin density only along the direction that is being tested, so a tilt of the spins away from that direction has no exchange field. Symmetry lets the spins cant when they lie along some of these directions. The projected form leaves out the energy of that canting, which can exceed the whole anisotropy, and reverse its sign.", "The finest k-mesh has 2,048 points. The directions' energies are summed on it by tetrahedra, which have no smearing but converge more slowly with the k-mesh. The density, the spin and orbital moments and the elements' shares have a Gaussian smearing of 0.1 eV. The PAW data and the cutoff, of 627 eV, are the defaults of the DFT code.", "The remaining notes are on the crystal's structure and ground state.", "The magnetic order is undecided, since the lowest states are too close to rank with confidence."]}, "run_times": {"this_property": ["r²SCAN single point (12 atoms, 256 k-points, spin-polarised): 55 s on 4 vCPUs (Intel Xeon).", "NumPy and SciPy, dipolar sum over the spin density: 10 s on 4 vCPUs (Intel Xeon).", "r²SCAN single point with force-theorem magnetic anisotropy, continued from the converged state (12 atoms, 256 k-points, 2,048-point k-mesh for the non-self-consistent bands, spin-polarised): 8.0 min on 4 vCPUs (Intel Xeon).", "Together these used 36 vCPU-minutes."]}}